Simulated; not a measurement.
{"formula": "PbSc2Te4", "space_group": "Cmcm", "property": "relaxed structure and formation energy", "method": {"name": "r²SCAN+rVV10", "program": "dft"}, "notes": ["A learned potential took the relaxation's first steps, and DFT finished it. No distortion of lower symmetry was looked for, except any that an order of spins or orbitals brings, so the crystal may be unstable against one.", "The values with spin–orbit coupling rest on a further run, with no atom moved. All the others leave it out. In our tests on four compounds of Pb, formation energies lay 0.12 eV per atom below measured enthalpies on average without the coupling, and 0.03 below with it.", "The hull is built from a list of measured and predicted phases of these elements, in the same method. Most of those were relaxed by a learned potential and then loosely by DFT, which in a few left the potential's cell as it was.", "In our tests the cohesive energies of 22 transition metals missed by 0.4 eV per atom on average, and a compound carries its elements' errors in proportion.", "Without spin–orbit coupling, which lowers free atoms of Tl, Pb, Bi and Po, the cohesive energy is too high.", "A label such as Te1 counts that element's sites, in the structure's order.", "The formation energy is relative to fcc Pb, hcp Sc (ferromagnetic in r²SCAN+rVV10, unlike the real metal; the moments lower that metal by about 40 meV per Sc atom) and trigonal Te.", "Without spin–orbit coupling, the gap in r²SCAN+rVV10 of a compound of Pb, Bi or Po can be far wider than the real one, as it is in PbTe and Bi₂Te₃.", "With spin–orbit coupling a gap in r²SCAN+rVV10 is usually too narrow, so it needn't be nearer the real one than the gap without."], "caution": "Some of these results are doubtful; see the notes after them.", "structure": {"cell": {"a": 4.209, "b": 13.868, "c": 14.55}, "sites": [["Pb", "4c", 0, 0.0995, 0.25], ["Sc", "8f", 0, 0.363, 0.0637], ["Te", "4a", 0, 0, 0], ["Te", "4c", 0, 0.4377, 0.25], ["Te", "8f", 0, 0.2703, 0.6147]], "relaxed_in": "r²SCAN+rVV10", "before_relaxation": {"source": "a calculated one from the Alexandria database", "space_group": "Cmcm", "cell": {"a": 4.232, "b": 13.973, "c": 14.654}, "sites": [["Pb", "4c", 0, 0.0981, 0.25], ["Sc", "8f", 0, 0.3629, 0.0633], ["Te", "4a", 0, 0, 0], ["Te", "4c", 0, 0.436, 0.25], ["Te", "8f", 0, 0.2699, 0.6146]]}}, "values": {"formation_energy_eV_per_atom": -1.131, "energy_above_hull_meV_per_atom": 39, "cohesive_energy_eV_per_atom": 4.21, "band_gap_eV": 0.53, "gap_is_direct": false, "least_direct_gap_eV": 0.85, "density_g_per_cm3": 6.31, "volume_Å3_per_atom": 30.33, "magnetic_order": "none", "formation_energy_with_spin_orbit_eV_per_atom": -1.098, "band_gap_with_spin_orbit_eV": 0.39, "least_direct_gap_with_spin_orbit_eV": 0.65, "dimensions_of_bonding": 3, "is_polar": false, "nearest_neighbours_Å": {"Sc–Te": 2.9, "Pb–Te": 3.08}, "neighbours": {"Pb": "6 Te (2 at 3.08 and 4 at 3.40 Å) [2 more Te at 3.89 Å]", "Sc": "6 Te (4 at 2.90 and 2 at 2.98 Å) [ScTe₆ octahedron, angles 87 to 94°]", "Te1": "4 Sc at 2.98 Å", "Te2": "2 Sc at 2.90 Å and 2 Pb at 3.08 Å", "Te3": "3 Sc at 2.90 Å and 2 Pb at 3.40 Å"}, "lowest_mixture_of_other_formulas": [{"formula": "Sc2Te3", "space_group": "Fddd", "share_of_atoms": 0.714, "formation_energy_eV_per_atom": -1.442, "structure_is_from": "the Materials Project"}, {"formula": "PbTe", "space_group": "Fm-3m", "share_of_atoms": 0.286, "formation_energy_eV_per_atom": -0.489, "structure_is_from": "the Materials Project"}], "energy_above_that_mixture_meV_per_atom": 39}, "notes_on_the_results": {"notes": ["With a gap as narrow as this crystal's, r²SCAN+rVV10 can put the wrong valley lowest, as it does in Ge.", "Through its 6 Te, Pb shares faces with 2 Pb, edges with 2 Sc, and corners with 12 Sc. Through its 6 Te, Sc shares edges with 1 Pb and 5 Sc, and corners with 6 Pb and 3 Sc (Sc–Te–Sc 138 to 180°).", "Another structure of this formula, one built by analogy in space group Pnma, lies 17 meV per atom below the crystal. That structure has a formation energy of −1.148 eV per atom and 30.4 Å³ per atom, and is listed with 28 atoms in its primitive cell. On its own mesh of k-points, that structure's gap is 0.9 eV in r²SCAN+rVV10 (a full calculation, which looks between those k-points, may find it up to 1 eV narrower, or closed).", "No moments survive from a start with parallel spins.", "The band gap is indirect, from Γ to the zone-boundary point k = (0, 1, 0). The least direct gap lies at Γ. Here k is in the reciprocal axes of the conventional cell.", "Spin–orbit coupling changes the gap by at most a third, and on average narrows the direct gaps by under a third of the least one, so the bands are taken not to be inverted by it."], "on_the_method": {"known_error": "On compounds with a large volume per atom in our tests, it missed measured formation enthalpies by 0.06 eV per atom and volumes by 1.7% on average. Its competing phases and elements may have used any of our builds. Put on one zero, their energies agreed within 0.13 meV per atom in nine of ten, but about one magnetic run in fifty ended in another state."}}, "run_times": {"relaxation_and_ground_state": ["The learned potential PET-MAD, first guess at the structure, which DFT may not use (14 atoms): 14 s on 4 vCPUs (AMD EPYC).", "r²SCAN+rVV10 single point, 3 runs (14 atoms): from 7 s (40 k-points) to 13 s (24 k-points, spin-polarised) on 4 vCPUs (AMD EPYC), summing to 31 s.", "r²SCAN+rVV10 relaxation (14 atoms, 48 k-points, 6 steps): 15 s on 16 vCPUs (Intel Xeon).", "r²SCAN+rVV10 single point with band energies, 2 runs (14 atoms, 80 k-points): 11 s (bands at 8 k-points) and 13 s (bands at 84 k-points) on 16 vCPUs.", "r²SCAN+rVV10+SOC single point with band energies, 2 runs (14 atoms, 40 k-points): 12 s (with a search for the band edges over many further k-points) and 16 s (bands at 9 k-points) on 16 vCPUs.", "Together these used 21 vCPU-minutes."]}}